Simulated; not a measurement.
{"formula": "La6Sb3P2Te", "space_group": "C2/m", "property": "plasma frequency and Fermi velocity", "method": {"name": "r²SCAN+rVV10", "program": "The DFT code and BoltzTraP2 26.3.1", "known_error": "In our tests on 28 metals, its plasma frequencies missed the measured ones by 13% in the median and were mostly too high, most of all in the magnets Fe and FeSn, at 1.7 and 2.6 times the measured."}, "notes": ["BoltzTraP2 interpolated the bands from 414 irreducible k-points. The sums over the Fermi surface are at 300 K, without spin–orbit coupling. The plasma frequency is Drude's, unscreened. All electrons are taken to have one mean free path λ, which isn't calculated. Correlations that make electrons heavier are left out."], "values": {"plasma_frequency_eV": 2.58, "rms_fermi_velocity_1e5_m_per_s": 5.98, "resistivity_times_mean_free_path_1e-16_ohm_m2": 45.1, "lowest_plasma_frequency_eV": 2.28, "highest_plasma_frequency_eV": 2.79, "resistivity_times_mean_free_path_along_best_axis_1e-16_ohm_m2": 39.1, "resistivity_times_mean_free_path_along_worst_axis_1e-16_ohm_m2": 56.6}, "structure": {"cell": {"a": 19.561, "b": 4.484, "c": 9.018, "beta": 103.14}, "sites": [["La", "4i", 0.1711, 0, 0.6013], ["La", "4i", 0.1718, 0, 0.073], ["La", "4i", 0.4919, 0, 0.2401], ["Sb", "2a", 0, 0, 0], ["Sb", "4i", 0.3376, 0, 0.6669], ["P", "4i", 0.3319, 0, 0.1652], ["Te", "2c", 0, 0, 0.5]], "relaxed_in": "r²SCAN+rVV10", "starting_structure": "a calculated one from the Alexandria database"}, "ground_state": {"method": "r²SCAN+rVV10", "program": "dft", "energy_above_hull_meV_per_atom": 34, "magnetic_order": "none"}, "notes_on_the_results": {"notes": ["The plasma frequency is 2.79 eV along b, 2.64 at 3° from the normal to the ab plane and 2.28 at 3° from a, with a root mean square of 2.58. On their own k-mesh, these sums have 0.23 states per eV and atom at the Fermi level.", "The resistivity times λ is 39.1 × 10⁻¹⁶ Ω m² along b, 42.9 at 8° from the normal to the ab plane and 56.6 at 8° from a, with a harmonic mean of 45.1."]}, "run_times": {"this_property": ["r²SCAN+rVV10 single point with band energies, 5 runs (12 atoms, 135 k-points): from 16 s (bands at 60 k-points) to 40 s (bands at 320 k-points) on 16 vCPUs (AMD EPYC), summing to 2.6 min.", "BoltzTraP2, band interpolation and Boltzmann transport, 3 runs (12 atoms, 3 bands): from 3 s (60 irreducible k-points) to 4 s (414 irreducible k-points) on 4 vCPUs (AMD EPYC), summing to 10 s.", "Together these used 42 vCPU-minutes."]}}